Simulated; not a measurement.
{"formula": "C24H26Cd2N4O10", "space_group": "P-1", "property": "surface energy and band edges", "of": {"face": "(0 0 1)", "terminations": ["H (out of 4 H), with H at 0.49 Å, H at 0.85 Å, CHN at 0.97 Å, C at 1.26 Å, 2 C at 1.41 Å, H (out of HO) at 1.72 Å and C2HN at 1.95 Å beneath it as cut", "O (out of HO), with CO at 1.01 Å, 3 H (out of 4 H) at 1.64 Å and H at 1.91 Å beneath it as cut"]}, "method": {"name": "r²SCAN+rVV10 on a slab", "program": "dft"}, "notes": ["The cut isn't flat, but goes round some atoms.", "The cut breaks 2.7 Cd–O (2.28 to 2.29 Å) bonds per nm², besides 1.4 H···O (1.71 Å) hydrogen bonds, for the two new faces together.", "The slab's two sides differ, so its energy and stress are their means, and any pair of numbers is in the order of the terminations.", "The slab is bare and stoichiometric. A learned potential (PET-OMat) chose its cut.", "The remaining notes are on the crystal's structure and ground state.", "The gap in r²SCAN+rVV10 is typically 20 to 30% too narrow, by our tests."], "caution": "Some of these results are doubtful; see the notes after them.", "structure": {"cell": {"a": 7.979, "b": 9.262, "c": 9.479, "alpha": 62.88, "beta": 92.73, "gamma": 85.02}, "sites": [["N", "2i", 0.0522, 0.285, 0.2156], ["N", "2i", 0.1795, 0.6862, 0.6749], ["H", "2i", 0.0466, 0.6043, 0.1006], ["H", "2i", 0.0161, 0.2471, 0.6651], ["H", "2i", 0.0755, 0.5474, 0.3061], ["H", "2i", 0.1276, 0.3699, 0.7981], ["H", "2i", 0.1611, 0.9771, 0.221], ["H", "2i", 0.1612, 0.3162, 0.1595], ["H", "2i", 0.1883, 0.881, 0.0152], ["H", "2i", 0.3734, 0.9571, 0.5438], ["H", "2i", 0.3451, 0.1137, 0.8924], ["H", "2i", 0.3761, 0.0361, 0.1007], ["H", "2i", 0.3944, 0.3936, 0.9809], ["H", "2i", 0.3923, 0.4544, 0.1104], ["H", "2i", 0.3563, 0.8291, 0.9248], ["Cd", "2i", 0.3761, 0.5852, 0.5731], ["C", "2i", 0.0128, 0.4478, 0.7883], ["C", "2i", 0.0126, 0.8612, 0.7303], ["C", "2i", 0.0437, 0.9943, 0.2669], ["C", "2i", 0.0503, 0.6144, 0.7492], ["C", "2i", 0.0552, 0.1312, 0.6681], ["C", "2i", 0.1603, 0.8426, 0.6617], ["C", "2i", 0.2051, 0.1144, 0.6016], ["C", "2i", 0.2587, 0.9698, 0.596], ["C", "2i", 0.3085, 0.2538, 0.5394], ["C", "2i", 0.3257, 0.8572, 0.0213], ["C", "2i", 0.387, 0.7126, 0.1804], ["C", "2i", 0.4046, 0.0095, 1.0024], ["O", "2i", 0.2667, 0.3716, 0.5691], ["O", "2i", 0.327, 0.404, 0.0599], ["O", "2i", 0.3368, 0.716, 0.302], ["O", "2i", 0.4309, 0.2451, 0.4628], ["O", "2i", 0.4888, 0.5967, 0.1829]], "relaxed_in": "r²SCAN+rVV10", "starting_structure": "a measured one from the Crystallography Open Database", "slab": {"atoms": 198, "thickness_A": 25.2, "surface_cell": {"a": 7.98, "b": 9.26, "gamma": 85.0}}}, "values": {"mean_surface_energy_J_per_m2": null, "ionisation_energy_eV": null, "electron_affinity_eV": null}, "ground_state": {"method": "r²SCAN+rVV10", "program": "dft", "energy_above_hull_meV_per_atom": 116, "magnetic_order": "none"}, "notes_on_the_results": {"notes": ["As cut, the slab has an electric field inside, from a polar cut or from charge that passes between its sides, and it wasn't relaxed. Another termination of this face needn't have one. Such a field tilts a slab's levels, and makes its energy depend on its thickness. So its figures are unreliable, and none is given as a value."], "on_the_method": {"known_error": "None applies, since it gives no value."}}, "run_times": {"this_property": ["The learned potential PET-OMat, first guess at the structure, which DFT may not use (66 atoms): 43 s on 4 vCPUs (Intel Xeon).", "The learned potential PET-OMat, screening and relaxations of candidate slabs, 8 runs: from 10 s (at most 128 atoms) to 24 min (at most 200 atoms, 12 faces) on 16 vCPUs, summing to 61 min.", "r²SCAN+rVV10 relaxation in a fixed cell, 6 runs (cell with vacuum): from 81 s (132 atoms, 6 k-points, 16 steps) to 3.7 min (198 atoms, 4 k-points, 14 steps) on 16 vCPUs, summing to 15 min.", "r²SCAN+rVV10 single point, 17 runs: from 10 s (66 atoms, 36 k-points) to 10 min (198 atoms, 42 k-points, cell with vacuum) on 16 vCPUs, summing to 30 min.", "r²SCAN+rVV10 single point with band energies, 5 runs: from 10 s (66 atoms, 8 k-points, bands at 1 k-point) to 4.0 min (264 atoms, 6 k-points, bands at 14 k-points, cell with vacuum) on 16 vCPUs, summing to 9.6 min.", "HSE06 single point with band energies (66 atoms, 8 k-points, bands at 4 k-points): 24 s on 16 vCPUs (AMD EPYC).", "HSE06 single point, 2 runs (cell with vacuum): 89 s (198 atoms, 2 k-points) and 1.9 min (132 atoms, 4 k-points) on 16 vCPUs.", "Together these used 32 vCPU-hours.", "These runs were for 5 cuts of its faces together."]}}